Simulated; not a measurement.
{"formula": "Al17O21N3", "space_group": "P1", "property": "electronic permittivity and Born charges", "method": {"name": "HSE06 perturbation theory, with the ions held, on the structure from r²SCAN", "program": "dft", "known_error": "In our tests of HSE06 on 19 crystals without moments, the electronic permittivity was typically 2% from the measured one, and at worst 35% too low."}, "notes": ["The indices and the reflectance, at normal incidence, hold well below the gap and above the vibrations, and the polarisability is by Clausius and Mossotti's relation. A single permittivity is a mean over directions, and the single index and the reflectance follow from the mean electronic permittivity. The principal indices are listed lowest first, and the birefringence is their spread.", "Tensors have x along a and y in the plane of a and b, and a Born tensor is that of the atom at its site's listed position, with a row for each direction of the field. An element's sites are numbered in the structure's order.", "The structure's stability wasn't tested in HSE06.", "The remaining notes are on the crystal's structure and ground state.", "The gap in r²SCAN is typically 20 to 30% too narrow, by our tests."], "caution": "Some of these results are doubtful; see the notes after them.", "values": {"electronic_permittivity": 3.15, "refractive_index": 1.77, "principal_refractive_indices": [1.766, 1.775, 1.781], "birefringence": 0.015, "reflectance_below_the_gap": 0.078, "electronic_polarisability_Å3_per_formula_unit": 37.4, "electronic_permittivity_tensor": [[3.17, 0.01, 0], [0.01, 3.15, -0.01], [0, -0.01, 3.13]], "born_charges_e": [{"site": "Al1", "mean": 2.88, "tensor": [[2.83, 0.01, 0.06], [0.03, 2.74, -0.16], [0.01, -0.23, 3.06]]}, {"site": "Al2", "mean": 2.92, "tensor": [[3.13, 0.13, 0], [0.13, 2.96, 0.05], [0.01, 0.06, 2.67]]}, {"site": "Al3", "mean": 2.89, "tensor": [[2.67, -0.05, -0.03], [-0.07, 3.03, 0.09], [-0.02, 0.17, 2.98]]}, {"site": "Al4", "mean": 2.81, "tensor": [[2.79, 0.02, -0.12], [0.06, 2.73, 0.16], [-0.09, 0.19, 2.89]]}, {"site": "Al5", "mean": 2.99, "tensor": [[3.13, 0.01, -0.01], [-0.01, 2.93, -0.2], [-0.01, -0.19, 2.9]]}, {"site": "Al6", "mean": 2.81, "tensor": [[2.81, -0.04, 0], [-0.03, 2.89, -0.02], [0.01, 0.01, 2.74]]}, {"site": "Al7", "mean": 2.96, "tensor": [[3.07, 0.02, 0.02], [0.01, 2.96, -0.17], [0.01, -0.18, 2.86]]}, {"site": "Al8", "mean": 2.92, "tensor": [[3.04, 0.02, 0.05], [0.05, 2.91, -0.19], [0.02, -0.19, 2.8]]}, {"site": "Al9", "mean": 2.94, "tensor": [[2.91, -0.03, 0.01], [-0.04, 2.76, 0.18], [-0.01, 0.07, 3.15]]}, {"site": "Al10", "mean": 2.81, "tensor": [[2.92, -0.08, 0], [-0.16, 3.0, 0.03], [-0.02, 0.02, 2.5]]}, {"site": "Al11", "mean": 2.8, "tensor": [[2.83, -0.01, 0.03], [0.01, 2.64, 0.14], [0.01, 0.05, 2.92]]}, {"site": "Al12", "mean": 2.91, "tensor": [[3.04, 0.02, 0.04], [0.05, 2.93, -0.19], [0.04, -0.2, 2.76]]}, {"site": "Al13", "mean": 2.97, "tensor": [[3.0, 0.01, 0.01], [0, 2.96, -0.21], [0.01, -0.22, 2.94]]}, {"site": "Al14", "mean": 2.84, "tensor": [[2.83, -0.05, 0.02], [-0.03, 2.87, -0.04], [0.03, -0.02, 2.8]]}, {"site": "Al15", "mean": 2.93, "tensor": [[3.04, 0.01, -0.03], [-0.02, 2.98, -0.18], [-0.02, -0.18, 2.76]]}, {"site": "Al16", "mean": 2.86, "tensor": [[2.81, 0.02, -0.06], [0.04, 2.82, 0.16], [-0.02, 0.17, 2.96]]}, {"site": "Al17", "mean": 2.9, "tensor": [[2.68, -0.01, -0.03], [-0.04, 2.96, 0.11], [-0.04, 0.18, 3.05]]}, {"site": "O1", "mean": -2.05, "tensor": [[-1.85, -0.08, -0.04], [-0.08, -2.06, -0.26], [-0.05, -0.26, -2.25]]}, {"site": "O2", "mean": -2.07, "tensor": [[-2.42, 0.19, -0.02], [0.17, -1.92, 0], [-0.01, -0.02, -1.86]]}, {"site": "O3", "mean": -2.02, "tensor": [[-2.17, -0.17, 0.02], [-0.16, -1.93, -0.01], [0.02, 0.01, -1.97]]}, {"site": "O4", "mean": -1.95, "tensor": [[-2.03, -0.21, -0.28], [-0.22, -2.13, 0.08], [-0.3, 0.07, -1.67]]}, {"site": "O5", "mean": -2.05, "tensor": [[-1.89, -0.07, 0.13], [-0.08, -2.16, 0.23], [0.12, 0.25, -2.11]]}, {"site": "O6", "mean": -2.05, "tensor": [[-1.91, 0.02, 0.12], [0.01, -2.18, 0.15], [0.13, 0.13, -2.06]]}, {"site": "O7", "mean": -2.05, "tensor": [[-2.38, 0.16, 0], [0.17, -1.83, 0], [-0.02, 0.01, -1.95]]}, {"site": "O8", "mean": -2.06, "tensor": [[-1.93, -0.03, -0.06], [-0.04, -2.12, -0.26], [-0.08, -0.27, -2.12]]}, {"site": "O9", "mean": -1.92, "tensor": [[-1.94, 0.2, 0.29], [0.22, -2.1, 0.07], [0.3, 0.06, -1.72]]}, {"site": "O10", "mean": -2.05, "tensor": [[-1.91, 0, -0.08], [0.01, -2.08, -0.13], [-0.06, -0.14, -2.15]]}, {"site": "O11", "mean": -1.95, "tensor": [[-1.99, -0.04, 0.04], [-0.05, -1.57, 0.34], [0.04, 0.38, -2.28]]}, {"site": "O12", "mean": -1.93, "tensor": [[-2.01, 0.06, 0.03], [0.07, -1.54, 0.22], [0.05, 0.25, -2.26]]}, {"site": "O13", "mean": -2.05, "tensor": [[-1.92, 0.06, -0.11], [0.06, -2.13, -0.1], [-0.09, -0.08, -2.1]]}, {"site": "O14", "mean": -1.92, "tensor": [[-1.93, 0.2, 0.29], [0.22, -2.08, 0.08], [0.31, 0.08, -1.76]]}, {"site": "O15", "mean": -2.07, "tensor": [[-1.95, -0.08, -0.11], [-0.09, -2.17, -0.28], [-0.12, -0.29, -2.08]]}, {"site": "O16", "mean": -2.03, "tensor": [[-2.06, 0.16, -0.02], [0.16, -1.86, 0], [-0.01, 0.02, -2.16]]}, {"site": "O17", "mean": -2.05, "tensor": [[-1.9, -0.03, 0.07], [-0.04, -2.15, 0.2], [0.09, 0.17, -2.09]]}, {"site": "O18", "mean": -1.94, "tensor": [[-2.02, -0.2, -0.27], [-0.21, -2.17, 0.08], [-0.28, 0.06, -1.62]]}, {"site": "O19", "mean": -2.03, "tensor": [[-1.87, -0.01, 0.09], [0.01, -2.09, 0.16], [0.06, 0.19, -2.13]]}, {"site": "O20", "mean": -2.05, "tensor": [[-2.44, 0.19, -0.02], [0.18, -1.97, -0.01], [-0.04, -0.02, -1.75]]}, {"site": "O21", "mean": -2.04, "tensor": [[-1.83, 0.04, -0.04], [0.04, -2.04, -0.12], [-0.03, -0.11, -2.24]]}, {"site": "N1", "mean": -2.26, "tensor": [[-2.39, -0.13, 0.02], [-0.12, -2.28, 0], [0.01, -0.01, -2.11]]}, {"site": "N2", "mean": -2.28, "tensor": [[-2.38, -0.14, 0.01], [-0.13, -2.33, 0.01], [0.01, -0.01, -2.12]]}, {"site": "N3", "mean": -2.27, "tensor": [[-2.4, -0.11, 0.01], [-0.13, -2.19, -0.02], [0.02, 0.01, -2.21]]}]}, "structure": {"cell": {"a": 5.656, "b": 7.923, "c": 9.643, "alpha": 66.24, "beta": 73, "gamma": 89.6}, "sites": [["Al", "1a", 0, 0, 0], ["Al", "1a", 0.0035, 0.9971, 0.5058], ["Al", "1a", 0.0824, 0.7012, 0.8335], ["Al", "1a", 0.1705, 0.1707, 0.6706], ["Al", "1a", 0.1809, 0.6571, 0.1637], ["Al", "1a", 0.2632, 0.6252, 0.5082], ["Al", "1a", 0.3358, 0.3366, 0.8489], ["Al", "1a", 0.3517, 0.3309, 0.3306], ["Al", "1a", 0.419, 0.0327, 0.1677], ["Al", "1a", 0.5026, 0.9963, 0.5072], ["Al", "1a", 0.5951, 0.9652, 0.8413], ["Al", "1a", 0.6521, 0.6619, 0.6833], ["Al", "1a", 0.6692, 0.6589, 0.1627], ["Al", "1a", 0.744, 0.3687, 0.505], ["Al", "1a", 0.8243, 0.3295, 0.8465], ["Al", "1a", 0.8287, 0.8228, 0.3447], ["Al", "1a", 0.9233, 0.294, 0.1779], ["O", "1a", 0.0096, 0.2475, 0.0021], ["O", "1a", 0.0145, 0.2391, 0.5029], ["O", "1a", 0.1456, 0.904, 0.1723], ["O", "1a", 0.1682, 0.4164, 0.1891], ["O", "1a", 0.1678, 0.4046, 0.6833], ["O", "1a", 0.1694, 0.9242, 0.6612], ["O", "1a", 0.3206, 0.089, 0.843], ["O", "1a", 0.3272, 0.0814, 0.3427], ["O", "1a", 0.338, 0.5754, 0.8327], ["O", "1a", 0.3429, 0.5828, 0.3256], ["O", "1a", 0.4944, 0.7577, 0.0202], ["O", "1a", 0.504, 0.2407, 0.9958], ["O", "1a", 0.6619, 0.4175, 0.6837], ["O", "1a", 0.6679, 0.4205, 0.1813], ["O", "1a", 0.6804, 0.9111, 0.6662], ["O", "1a", 0.6897, 0.9046, 0.1726], ["O", "1a", 0.8415, 0.0676, 0.3468], ["O", "1a", 0.8399, 0.5764, 0.8219], ["O", "1a", 0.8477, 0.5951, 0.326], ["O", "1a", 0.9982, 0.7589, 0.5003], ["O", "1a", 1.0001, 0.7455, 0.0138], ["N", "1a", 0.4823, 0.2355, 0.5063], ["N", "1a", 0.5239, 0.7585, 0.506], ["N", "1a", 0.8615, 0.0944, 0.8359]], "relaxed_in": "r²SCAN", "starting_structure": "a calculated one from the Materials Project"}, "ground_state": {"method": "r²SCAN", "program": "dft", "energy_above_hull_meV_per_atom": 52, "magnetic_order": "none"}, "notes_on_the_results": {"notes": ["Those differ slightly, which adds to the error of any difference between the runs, and can by itself fail a check.", "The field's k-mesh was a little too coarse. So HSE06's response is corrected by two thirds of the change that r²SCAN shows from that mesh to a converged one, since HSE06's electronic permittivity changed by about that share in our tests. Uncorrected, the mean electronic permittivity is 3.14."]}, "run_times": {"this_property": ["HSE06 single point (41 atoms, 12 k-points): 31 s on 16 vCPUs (AMD EPYC).", "HSE06 DFPT permittivity and Born charges with their ground state (41 atoms, 12 k-points): 14 min on 16 vCPUs (AMD EPYC).", "r²SCAN DFPT permittivity and Born charges with their ground state (41 atoms, 12 k-points): 80 s on 16 vCPUs (AMD EPYC).", "r²SCAN DFPT permittivity and Born charges with their ground state (41 atoms, 36 k-points, further k-points of its own for the field's response): 34 s on 16 vCPUs (AMD EPYC).", "Together these used 4.4 vCPU-hours."]}}